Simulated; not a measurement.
{"formula": "Sr2Pd3Zn2", "space_group": "C2/m", "property": "relaxed structure and formation energy", "method": {"name": "r²SCAN", "program": "dft", "known_error": "On alloys and other crystals with few anions or none in our tests, it missed measured formation enthalpies by 0.05 eV per atom and volumes by 1.5% on average. Its competing phases and elements may have used any of our builds. Put on one zero, their energies agreed within 0.13 meV per atom in nine of ten, but about one magnetic run in fifty ended in another state."}, "notes": ["A learned potential took the relaxation's first steps, and DFT finished it. No distortion of lower symmetry was looked for, except any that an order of spins or orbitals brings, so the crystal may be unstable against one.", "The hull is built from a list of measured and predicted phases of these elements, in the same method. Most of those were relaxed by a learned potential and then loosely by DFT, which in a few left the potential's cell as it was.", "In our tests the cohesive energies of 22 transition metals missed by 0.4 eV per atom on average, and a compound carries its elements' errors in proportion.", "The states at the Fermi level are averaged over about 0.1 eV.", "A label such as Pd1 counts that element's sites, in the structure's order.", "The formation energy is relative to fcc Sr (ferromagnetic in r²SCAN, unlike the real metal; the moments lower that metal by about 8 meV per Sr atom), fcc Pd (ferromagnetic in r²SCAN, unlike the real metal; the moments lower that metal by about 10 meV per Pd atom) and hcp Zn.", "Our list of phases has no other structure of this formula, so none was compared."], "values": {"formation_energy_eV_per_atom": -0.539, "energy_above_hull_meV_per_atom": 90, "cohesive_energy_eV_per_atom": 3.23, "band_gap_eV": 0.0, "states_at_fermi_level_per_eV_per_atom": 0.4, "unenhanced_sommerfeld_coefficient_mJ_per_K2_per_mol_of_atoms": 0.95, "density_g_per_cm3": 6.92, "volume_Å3_per_atom": 21.42, "magnetic_order": "none", "dimensions_of_bonding": 3, "is_polar": false, "nearest_neighbours_Å": {"Pd–Zn": 2.57, "Sr–Zn": 3.08}, "neighbours": {"Sr": "5 Zn at 3.08 to 3.80 Å, 8 Pd at 3.13 to 3.58 Å and 3 Sr (1 at 3.55 and 2 at 3.93 Å)", "Pd1": "4 Zn at 2.61 Å, 2 Pd at 2.81 Å and 6 Sr (4 at 3.54 and 2 at 3.58 Å) [icosahedron]", "Pd2": "3 Zn (2 at 2.57 and 1 at 2.65 Å), 3 Pd (1 at 2.81 and 2 at 2.92 Å) and 5 Sr (2 at 3.13, 1 at 3.20 and 2 at 3.53 Å)", "Zn": "5 Pd (2 at 2.57, 2 at 2.61 and 1 at 2.65 Å), 4 Sr (1 at 3.08, 2 at 3.26 and 1 at 3.43 Å) and 1 Zn at 3.12 Å"}, "lowest_mixture_of_other_formulas": [{"formula": "SrPd3Zn2", "space_group": "P6/mmm", "share_of_atoms": 0.429, "formation_energy_eV_per_atom": -0.676, "structure_is_from": "Alexandria"}, {"formula": "Sr2Pd2Zn", "space_group": "Immm", "share_of_atoms": 0.357, "formation_energy_eV_per_atom": -0.606, "structure_is_from": "OQMD"}, {"formula": "SrPdZn", "space_group": "P6_3/mmc", "share_of_atoms": 0.214, "formation_energy_eV_per_atom": -0.573, "structure_is_from": "Alexandria"}], "energy_above_that_mixture_meV_per_atom": 90}, "structure": {"cell": {"a": 11.117, "b": 4.183, "c": 7.224, "beta": 116.76}, "sites": [["Sr", "4i", 0.3605, 0, 0.2498], ["Pd", "2a", 0, 0, 0], ["Pd", "4i", 0.1472, 0, 0.4339], ["Zn", "4i", 0.3734, 0, 0.7844]], "relaxed_in": "r²SCAN", "before_relaxation": {"source": "a calculated one from the Alexandria database", "space_group": "C2/m", "cell": {"a": 11.087, "b": 4.23, "c": 7.276, "beta": 116.32}, "sites": [["Sr", "4i", 0.3606, 0, 0.2471], ["Pd", "2a", 0, 0, 0], ["Pd", "4i", 0.1422, 0, 0.4352], ["Zn", "4i", 0.3706, 0, 0.7829]]}}, "notes_on_the_results": {"notes": ["No lower state came from starting with parallel spins."]}, "run_times": {"relaxation_and_ground_state": ["The learned potential PET-MAD, first guess at the structure, which DFT may not use (7 atoms): 11 s on 4 vCPUs (Intel Xeon).", "r²SCAN single point, 4 runs (7 atoms): from 8 s (240 k-points, light settings) to 19 s (240 k-points, spin-polarised, light settings) on 4 vCPUs, summing to 57 s.", "r²SCAN single point (7 atoms, 672 k-points): 10 s on 16 vCPUs (AMD EPYC).", "r²SCAN relaxation, 2 runs (7 atoms, 5 steps): 11 s (288 k-points) and 17 s (672 k-points) on 16 vCPUs (AMD EPYC).", "r²SCAN single point with band energies (7 atoms, 300 k-points, bands at 386 k-points): 12 s on 16 vCPUs (AMD EPYC).", "Together these used 18 vCPU-minutes."]}}